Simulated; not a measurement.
{"series": "Core levels of the products of the adsorption of the compounds MF6 on bare NiAl(110)", "what_changes": "the central atom M", "about": "These values are gathered from the members' own records, and the series may have further members that aren't given here. A pair of members is compared in the methods that have both. The methods disagree on it if two put it in opposite orders, each by more than any stated margin, and it's otherwise too close to tell if one is within that margin. Signs are counted likewise. A percentage is null where the mean size is within the margin. Agreement between methods doesn't show that they're right.", "quantities": [{"quantity": "shift of the named atom's line from the free molecule's, in eV", "methods_and_checks": ["Plane-wave PAW DFT in VASP 6.6.1, as the difference of total energies with and without a core hole, corrected on a surface for the hole's periodic images. Each functional takes the same structure, which r²SCAN+rVV10 in our DFT code relaxed, mostly from a learned potential's proposal. Each element's binding energies are tied to one measured line, so the functionals' agreement on their size shows little, and it's their changes between members that test them. The runs have a frozen core, and on our test molecules r²SCAN's 2p shifts of Al, Si, P and S were on average 6 to 7% larger than all-electron PySCF's, by up to 0.6 eV, and some metals' were off by as large a share or more. A small shift whose initial- and final-state parts nearly cancel can be off by a larger one. A member with unlike atoms of an element gives the sort that its note names. Unless the quantity names an element, that atom can be of another element from one member to the next, as the one that binds comes first. Outside metals each face has its own zero, its vacuum level, so a change of binding energy between faces includes that of their potentials, and spectra wouldn't show it as it stands. Members can differ in their site and coverage, and their own records have the known errors."], "members": [{"member": "SF6", "note": "2p3/2 of S in F3S, bonded to 3 F, and to Ni of the surface; counted from free SF6's S bonded to 6 F; its sort is unchecked against measurements", "r²SCAN": -7.83, "RPBE": -7.71, "PBEsol": -7.52}, {"member": "WF6", "note": "4f7/2 of W in F5W, bonded to 5 F, and to Ni of the surface; counted from free WF6's W bonded to 6 F; its sort is unchecked against measurements", "r²SCAN": -7.53, "RPBE": -7.12, "PBEsol": -6.93}], "agreement": {"margin": 0.1, "all methods": {"on_each_member's_sign": {"agree": 2, "disagree": 0}, "on_each_pair's_order": {"agree": 1, "disagree": 0}}, "RPBE against r²SCAN": {"on_each_member's_sign": {"agree": 2, "disagree": 0}, "on_each_pair's_order": {"agree": 1, "disagree": 0}, "mean_difference": 0.265, "mean_absolute_difference_as_percent_of_the_mean_size": 3.5, "mean_absolute_difference_in_changes_between_members_as_percent_of_their_mean_size": 96.7}, "PBEsol against r²SCAN": {"on_each_member's_sign": {"agree": 2, "disagree": 0}, "on_each_pair's_order": {"agree": 1, "disagree": 0}, "mean_difference": 0.455, "mean_absolute_difference_as_percent_of_the_mean_size": 5.9, "mean_absolute_difference_in_changes_between_members_as_percent_of_their_mean_size": 96.7}}}, {"quantity": "F 1s binding energy from the Fermi level, in eV", "methods_and_checks": ["Plane-wave PAW DFT in VASP 6.6.1, as the difference of total energies with and without a core hole, corrected on a surface for the hole's periodic images. Each functional takes the same structure, which r²SCAN+rVV10 in our DFT code relaxed, mostly from a learned potential's proposal. Each element's binding energies are tied to one measured line, so the functionals' agreement on their size shows little, and it's their changes between members that test them. The runs have a frozen core, and on our test molecules r²SCAN's 2p shifts of Al, Si, P and S were on average 6 to 7% larger than all-electron PySCF's, by up to 0.6 eV, and some metals' were off by as large a share or more. A small shift whose initial- and final-state parts nearly cancel can be off by a larger one. A member with unlike atoms of an element gives the sort that its note names. Unless the quantity names an element, that atom can be of another element from one member to the next, as the one that binds comes first. Outside metals each face has its own zero, its vacuum level, so a change of binding energy between faces includes that of their potentials, and spectra wouldn't show it as it stands. Members can differ in their site and coverage, and their own records have the known errors."], "members": [{"member": "SF6", "note": "1s of F, bonded to 2 Al of the surface; its sort is unchecked against measurements", "r²SCAN": 684.83, "RPBE": 684.76, "PBEsol": 684.85}, {"member": "WF6", "note": "1s of F, bonded to 2 Al of the surface; its sort is unchecked against measurements", "r²SCAN": 684.91, "RPBE": 684.85, "PBEsol": 684.95}], "agreement": {"margin": 0.1, "all methods": {"on_each_member's_sign": {"agree": 2, "disagree": 0}, "on_each_pair's_order": {"agree": 0, "disagree": 0, "too_close_to_tell": 1}}, "RPBE against r²SCAN": {"on_each_member's_sign": {"agree": 2, "disagree": 0}, "on_each_pair's_order": {"agree": 0, "disagree": 0, "too_close_to_tell": 1}, "mean_difference": -0.065, "mean_absolute_difference_as_percent_of_the_mean_size": 0.0, "mean_absolute_difference_in_changes_between_members_as_percent_of_their_mean_size": null}, "PBEsol against r²SCAN": {"on_each_member's_sign": {"agree": 2, "disagree": 0}, "on_each_pair's_order": {"agree": 0, "disagree": 0, "too_close_to_tell": 1}, "mean_difference": 0.03, "mean_absolute_difference_as_percent_of_the_mean_size": 0.0, "mean_absolute_difference_in_changes_between_members_as_percent_of_their_mean_size": null}}}, {"quantity": "shift from the substrate's own line, of a surface atom that the species has changed, in eV", "methods_and_checks": ["Plane-wave PAW DFT in VASP 6.6.1, as the difference of total energies with and without a core hole, corrected on a surface for the hole's periodic images. Each functional takes the same structure, which r²SCAN+rVV10 in our DFT code relaxed, mostly from a learned potential's proposal. Each element's binding energies are tied to one measured line, so the functionals' agreement on their size shows little, and it's their changes between members that test them. The runs have a frozen core, and on our test molecules r²SCAN's 2p shifts of Al, Si, P and S were on average 6 to 7% larger than all-electron PySCF's, by up to 0.6 eV, and some metals' were off by as large a share or more. A small shift whose initial- and final-state parts nearly cancel can be off by a larger one. A member with unlike atoms of an element gives the sort that its note names. Unless the quantity names an element, that atom can be of another element from one member to the next, as the one that binds comes first. Outside metals each face has its own zero, its vacuum level, so a change of binding energy between faces includes that of their potentials, and spectra wouldn't show it as it stands. Members can differ in their site and coverage, and their own records have the known errors."], "members": [{"member": "SF6", "note": "2p3/2 of surface Ni bonded to 6 Al and 3 Ni, and to S of the species; its sort is unchecked against measurements", "r²SCAN": 0.94, "RPBE": 0.86, "PBEsol": 0.83}, {"member": "WF6", "note": "2p3/2 of surface Al bonded to 6 Ni and 4 Al, and to F of the species; its sort is unchecked against measurements", "r²SCAN": 0.42, "RPBE": 0.41, "PBEsol": 0.4}], "agreement": {"margin": 0.1, "all methods": {"on_each_member's_sign": {"agree": 2, "disagree": 0}, "on_each_pair's_order": {"agree": 1, "disagree": 0}}, "RPBE against r²SCAN": {"on_each_member's_sign": {"agree": 2, "disagree": 0}, "on_each_pair's_order": {"agree": 1, "disagree": 0}, "mean_difference": -0.045, "mean_absolute_difference_as_percent_of_the_mean_size": 6.6, "mean_absolute_difference_in_changes_between_members_as_percent_of_their_mean_size": 13.5}, "PBEsol against r²SCAN": {"on_each_member's_sign": {"agree": 2, "disagree": 0}, "on_each_pair's_order": {"agree": 1, "disagree": 0}, "mean_difference": -0.065, "mean_absolute_difference_as_percent_of_the_mean_size": 9.6, "mean_absolute_difference_in_changes_between_members_as_percent_of_their_mean_size": 17.3}}}]}